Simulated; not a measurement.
{"fragment": "O3", "formula": "O3", "covered_by": "CO*, 10 in the cell, or 9.8 a nm²", "face": "Ru(0001)", "about": "Part of a network of reactions for the thermal atomic layer deposition of Ru on itself. The slab was cut from the crystal at rev-vdW-DF2's lattice (a = 2.711, c = 4.276 Å), and is 6.4 Å thick, with its lowest 50% of atoms held. In rev-vdW-DF2's tests of this slab with Cl, CO and an adatom, a finer k-mesh than the energies' moved an energy of adsorption by up to 0.01 eV (0.5%), a wider cell (where the site was the same) by 0.01 eV (0.6%), and more held layers by 0.07 eV (3.3%), where the percentages are of those energies' mean size.", "method": "Plane-wave PAW DFT in our DFT code. rev-vdW-DF2 made the structures and vibrations, from starts that learned potentials proposed, and r²SCAN+rVV10, optB88-vdW and RPBE are single points on those structures. optB88-vdW is close kin to rev-vdW-DF2, so their agreement shows little. RPBE has no dispersion, so it binds large fragments too weakly, to the slab and to each other. A star marks what is adsorbed. Energies are electronic, with no zero-point energy unless they say so. PET-MAD ran with D3 dispersion. The slab is Ru64, with its lowest 32 atoms held, in a cell of 1.02 nm² by 22.5 Å, with a dipole correction. Its k-mesh is 2×2 shifted for structures and 3×3 shifted for energies, which are extrapolated from a Gaussian smearing of 0.2 eV. Each energy had a search for lower electronic states. rev-vdW-DF2's also tested for a magnet, and the other methods have spin only where it found one. In a bond or a structure the slab's atoms are marked (s) and the layer's (l), and z is from the slab's highest atom under the layer alone. Atoms count as bonded within 1.22 times the sum of their covalent radii plus 0.1 Å, and hollows of different stacking aren't told apart. Wavenumbers are with the slab held still, so by the reduced mass the stretch of a bond to one of its atoms is too low, by up to about half where that atom is much the lighter. The layer is held still too, so the stretch of a heavy atom's bond to one of its light atoms can be several times too low. The layer's copies are spectators, and whatever the equation names is added to them. Every structure has that same count, which stay whole on the slab but are arranged anew, and its energy is taken against the layer alone, as its own search arranged it, which needn't be the lowest way. What is added can squeeze the spectators into the rest of a small cell, which can cost more than on a wide face at this coverage. Only a metal atom that is added, bare or in a complex, may bond to spectators, and not if one of its ligands is their like. Any other bond to one counts as another species, and so as another step. Whether such a layer would form, or last at a process's temperature, isn't tested here.", "the_layer_alone_in_rev-vdW-DF2": {"copies_by_their_bonds": {"C to 3 Ru": 7, "C to 1 Ru": 3}}, "known_errors": ["Against 9 binding energies of H, O and small molecules on Ru, Rh and Ir, derived from measurements, the mean absolute error was 0.33 eV (29% of the mean size) in rev-vdW-DF2, 0.49 (43%) in r²SCAN+rVV10, 0.33 (29%) in optB88-vdW and 0.29 (25%) in RPBE. In rev-vdW-DF2, all of them were too strong. RPBE's error is mostly that of NH₃ and two alkanes, which it binds too weakly or not at all. In rev-vdW-DF2, 7 differences between them of over 0.2 eV (0.61 on average) were 25% off, and 100% had the right sign. So rev-vdW-DF2 missed our pass mark (0.2 eV and 25%, with differences under 50% off and 85% right in sign). Trends between faces are barely tested. No measured case had a halogen, a precursor or a large ligand, or was on Mo or a compound.", "That check is of clean faces. Among spectators only two values were checked, water's binding among O on Ru and CO's barrier to burning among O on Rh (with 0.44 of a layer, against the measured 0.5), and the mean absolute error was 0.18 eV (20% of the mean size) in rev-vdW-DF2, 0.33 (37%) in r²SCAN+rVV10, 0.18 (21%) in optB88-vdW and 0.27 (30%) in RPBE. These are too few for a pass.", "A lower arrangement may exist. A fragment that is no step's reactant has seldom had such a start.", "Of 161 random states and tops on covered faces, a search twice as long from another seed found one lower by over 0.1 eV for 29 (18%), by 1.12 eV at most, and only a higher one for 25. It found one for 1 of the 2 that had none.", "In 14 random cases with no spin in the narrower cells, VASP's r²SCAN+rVV10 gave the saddles' heights over their two ends within 0.008 eV of this program's on average (1.0% of their mean size), and 0.04 eV at worst."], "search": "The learned potential PET-MAD relaxed 56 starts, and then 32 changes to the lowest. The starts brought the free molecule down onto the layer or into a hole in it, so a lower form may lie behind a barrier. Some were set aside, as it broke up (31 starts); it bonded to a spectator (1 start). Another learned potential relaxed the lowest again. DFT relaxed 4 of the proposed structures.", "reaction": "O3(g) → O3*", "its_energy_eV": {"covered": {"rev-vdW-DF2": -2.96, "r²SCAN+rVV10": -3.36, "optB88-vdW": -3.08, "RPBE": -1.56, "range": "1.80 eV, 66% of their mean size (0.40 eV without RPBE)", "signs": "agree"}}, "entrance": "PET-MAD pressed the molecule through the layer onto the slab and lifted it off in several ways, and DFT relaxed only the highest point of the lowest one or two, with the height of its centre held and springs that keep its bonds from stretching far, which can raise it. A point whose layer then moved by over 0.8 Å is passed over, so the easiest way in may be lower. It lay 4.5 Å from the slab, and at -0.17 eV against the free molecule in rev-vdW-DF2. So no clear barrier over the gas was seen, but the potential may hide one further in.", "in_rev-vdW-DF2": {"bonded": "O to 2 Ru; O to 1 Ru", "bonds_to_the_slab_Å": {"O1–Ru(s)": [2.12, 2.13], "O3–Ru(s)": [1.96]}, "own_bonds_Å": {"O1–O2": 1.42, "O2–O3": 1.42}, "bader_charge_e": -0.84, "bader_charges_e": {"O1": -0.46, "O2": 0.03, "O3": -0.41}, "work_function_eV": {"the_layer_alone": 6.91, "with_it": 6.9}, "wavenumbers_cm-1": "162 169 232 345 376 394 442 595 780", "to_the_nearest_spectators_Å": ["O1–C(l) 2.57", "O3–C(l) 2.75", "O3–C(l) 2.76"], "structure_Å": "O1 0.00 0.00 1.64; O2 0.95 0.55 2.55; O3 2.02 1.18 1.86; Ru(s) 0.56 -1.17 -0.04; Ru(s) -0.75 1.08 -0.03; Ru(s) 1.96 1.14 -0.10; C(l) -2.22 -1.28 1.84; C(l) 0.53 3.49 1.84; C(l) 3.29 -1.28 1.84"}, "notes": ["On the clean face it relaxed to O2* + O*."], "doubts": ["Some of these results are doubtful; see the notes after them."], "notes_on_the_results": {"doubts": ["In rev-vdW-DF2 3 of 4 starts of O3* didn't stay as they were. The lowest of those became O2* + O*, 1.35 eV below the given state, which may be short-lived.", "On PET-MAD 32 of 56 starts of O3* broke up, so it may split where it reaches the slab, as most of those starts put it in a ready hole in the layer. Its state is only the lowest that stayed whole."]}, "run_times": ["a search for a fragment's layers with the learned potential PET-MAD (104 atoms): 2,716 s on 16 vCPUs (AMD EPYC).", "anneals by molecular dynamics, and relaxations with a learned potential, and not DFT (84 atoms): 67 s on one shared H100.", "relaxations with a learned potential, and not DFT, 2 runs (84 to 87 atoms): 2 to 4 s each on one shared H100.", "rev-vdW-DF2 relaxation of a slab in our DFT code, 8 runs (84 to 87 atoms): 60 to 220 s each on 16 vCPUs (AMD EPYC, Intel Xeon).", "rev-vdW-DF2 single point on a slab in our DFT code, with a search for lower electronic states, 6 runs (84 to 87 atoms): 22 to 567 s each on 16 vCPUs (AMD EPYC, Intel Xeon).", "a search for a fragment's poses with the learned potential PET-MAD (67 atoms): 125 s on 16 vCPUs (AMD EPYC).", "a search for a fragment's poses among spectators with the learned potential PET-MAD (87 atoms): 711 s on 16 vCPUs (AMD EPYC).", "r²SCAN+rVV10 single point on a slab in our DFT code, with a search for lower electronic states, 4 runs (84 to 87 atoms): 137 to 382 s each on 16 vCPUs (AMD EPYC, Intel Xeon).", "optB88-vdW single point on a slab in our DFT code, with a search for lower electronic states, 4 runs (84 to 87 atoms): 42 to 328 s each on 16 vCPUs (AMD EPYC, Intel Xeon).", "RPBE single point on a slab in our DFT code, with a search for lower electronic states, 4 runs (84 to 87 atoms): 32 to 95 s each on 16 vCPUs (AMD EPYC, Intel Xeon).", "rev-vdW-DF2 force constants of an adsorbate by finite differences in our DFT code (87 atoms): 394 s on 16 vCPUs (Intel Xeon).", "rev-vdW-DF2 relaxation with a molecule's height held in our DFT code, with the learned potential PET-MAD choosing the steps, 2 runs (87 atoms): 158 to 172 s each on 16 vCPUs (AMD EPYC, Intel Xeon)."]}